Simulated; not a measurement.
{"formula": "Pb2Cu(OH)4Cl2", "space_group": "P4mm", "property": "lattice thermal conductivity", "of": {"temperature_K": 300}, "method": {"name": "the phonons' Boltzmann equation with three-phonon, four-phonon and isotope scattering but none by spins, and wave-like tunnelling between branches, on forces from r²SCAN+rVV10", "program": "The DFT code, phono3py 4.13 and FourPhonon 1.3, with our own scripts for the force constants", "known_error": "In our tests near 300 K, some in PBEsol, crystals that were too anharmonic for this method or had imaginary modes came out at 0.3 to 4 times the measured value."}, "notes": ["The forces are those of the antiferromagnetic state that was calculated, at 0 K. Heat that the spins carry is left out, and so is their scattering of phonons. That scattering would lower the lattice's part, above all where the spins are disordered. In our test at 300 K, MnF₂, MnO and MnTe, and NiO and Fe₂O₃ with a U, came out at 0.7 to 1.4 times their measured conductivities, but Cr₂O₃ at 3.4 times.", "Wavevectors q are in the reciprocal axes of the conventional cell.", "The vibrations are calculated without spin–orbit coupling, which can shift them with such heavy atoms.", "The remaining notes are on the crystal's structure and ground state.", "r²SCAN binds monovalent Cu in oxides too weakly against divalent Cu and the metal, by about 0.1 eV for each Cu atom in our test against measurement. So it makes Cu₂O unstable against CuO and Cu, though the real one is stable. r²SCAN binds monovalent Cu in halides too weakly against divalent Cu and the metal, by 0.3 to 0.5 eV for each Cu atom in our tests against measurement. So it makes the real CuCl, CuBr and CuI unstable, and halides with less Cu too stable.", "Without a U, the gap in r²SCAN+rVV10 of a compound with moments on an open d shell can be several times too narrow.", "r²SCAN+rVV10 can choose the wrong magnetic order, or give one to a crystal that really has none."], "caution": "Some of these results are doubtful; see the notes after them.", "values": {"conductivity_W_per_m_K": null}, "structure": {"cell": {"a": 5.838, "c": 5.455}, "sites": [["Pb", "2c", 0.5, 0, 0], ["Cu", "1a", 0, 0, 0.3008], ["O", "4d", 0.235, 0.235, 0.2415], ["H", "4d", 0.3, 0.3, 0.3902], ["Cl", "1a", 0, 0, 0.7623], ["Cl", "1b", 0.5, 0.5, 0.6938]], "relaxed_in": "r²SCAN+rVV10", "starting_structure": "a measured one from the Crystallography Open Database"}, "ground_state": {"method": "r²SCAN+rVV10", "program": "dft", "energy_above_hull_meV_per_atom": 5, "magnetic_order": "antiferromagnetic"}, "notes_on_the_results": {"notes": ["The conductivity isn't settled, since the calculation gives its phonons a mean width of 8.1% of their frequencies, which is too wide for the method, whose limit is 8%. That width may be the method's error, since the crystal has stiff bonds, with phonons up to 3657 cm⁻¹, and where such bonds swing, as in a molecular ion, this method can overstate four-phonon scattering. Without four-phonon scattering, whose calculated rates are unsure once they are so high, the mean width would be 3.0%. The fitted force constants give no imaginary phonon.", "The solution itself came to 2.17 W/(m K), as a mean over directions. That and the figures below may be far off, and count as no values. In our tests, crystals that were too anharmonic mostly came out at 0.4 to 0.9 times their measured conductivities, but CuI at 4 times. The force constants were fitted to the forces in 54 randomly displaced supercells, with Born charges found by perturbation theory with PBEsol+U, on the crystal as relaxed in that, with a U of 7 eV on Cu.", "By direction, the solution came to 2.47 W/(m K) in the plane of a and b, and 1.59 along c.", "The heat capacity is 2.03 MJ/(m³ K). In displacements as large as classical thermal motion's, the cubic forces are 21% of the harmonic ones. The strongest bonds set that figure, which says little of a loosely held atom. Over all the modes, most of which carry little heat, the phonons' widths are on average 8.1% of their frequencies, and would be 3.0% without four-phonon scattering. Four-phonon collisions make 14% of the scattering of those that carry the heat.", "Half of the heat is carried by phonons below 33 cm⁻¹, and nine tenths below 129, in a spectrum that reaches 3657 and whose widest gap runs from 874 to 3588. Half is carried by free paths of over 22 nm, in modes that hold 1.0% of the heat capacity. Half is carried by phonons that are faster than 1.8 km/s, and half by those that live longer than 12 ps. These medians follow whichever modes still carry the heat, so more scattering can raise them.", "By frequency, in steps of 50 cm⁻¹ from zero, the shares of the heat are 73, 15, 2, 1, 1 and 2%, with 5% above 300. By branch, counted from the lowest at each wavevector, the first 6 carry 21, 34, 25, 5, 3 and 1%, and the other 33 together 11%.", "These are the 8 modes with the largest shares of the heat on this mesh of 729 wavevectors, each with its number of equivalent wavevectors, its frequency, speed and lifetime, and their joint share: branch 2 at q = (1/9, 0, 1/9), ×8, 18 cm⁻¹, 1.9 km/s, 81 ps, 6.2%; branch 2 at q = (1/9, 0, 0), ×4, 12 cm⁻¹, 1.8 km/s, 120 ps, 4.7%; branch 3 at q = (1/9, 0, 0), ×4, 25 cm⁻¹, 3.8 km/s, 26 ps, 4.3%; branch 3 at q = (0, 0, 1/9), ×2, 21 cm⁻¹, 3.0 km/s, 66 ps, 3.7%; branch 3 at q = (1/9, 0, 1/9), ×8, 29 cm⁻¹, 3.1 km/s, 17 ps, 3.5%; branch 1 at q = (1/9, 1/9, 1/9), ×8, 20 cm⁻¹, 1.8 km/s, 41 ps, 2.5%; branch 2 at q = (2/9, 1/9, 1/9), ×16, 31 cm⁻¹, 1.8 km/s, 20 ps, 2.1%; branch 3 at q = (1/9, 1/9, 0), ×4, 33 cm⁻¹, 3.5 km/s, 16 ps, 2.0%. The modes nearest Γ also stand for the longer waves that the mesh misses, so their shares, and those of the lowest frequencies, depend on the mesh.", "It would be 16% higher without four-phonon scattering, the same with one isotope of each element, and the same by relaxation times, which treat every collision as resisting the flow. Tunnelling between modes gives 14% of it, or 0.31 W/(m K), which is left out of the shares of the heat above. Our own correction for the longest sound waves, which phono3py's mesh samples poorly, gives 11% of the conductivity. In grains of 100 nm, whose walls scatter every phonon, it is 1.66 W/(m K), or 76% as much. That includes 0.31 W/(m K) of tunnelling, which was calculated again with the walls' scattering added to the modes' widths. Of the heat in those grains, tunnelling aside, half is carried below 40 cm⁻¹ and nine tenths below 200, and the lowest three branches carry 73%. With tunnelling, the conductivity within such a grain is 1.94 W/(m K) along a, 1.94 along b and 1.08 along c. Tunnelling isn't calculated again for the mean values without four-phonon scattering and with one isotope of each element, but is held at 0.31 W/(m K).", "By the fitted force constants, the lowest optical mode at Γ is 72 cm⁻¹, moving the atoms mostly perpendicular to c, with 79% of its kinetic energy on Pb; and the lowest mode of the waves that double the cell, at Z, is 27 cm⁻¹, moving the atoms mostly perpendicular to c, with 80% of its kinetic energy on Pb. Under 40 cm⁻¹ the fit can be off by tens of cm⁻¹, and can hide a weak instability. A mode can be low because its atoms are heavy, so these shares needn't show which atom is held most loosely.", "At 300 K its phonons are strongly damped. Heat then also shifts their frequencies, which is left out, and can change the value by a third or more. The widths and the four-phonon share may be too high, and the conductivity too low, since the crystal has stiff bonds, with phonons up to 3657 cm⁻¹, and where such bonds swing, as in a molecular ion, this method can overstate four-phonon scattering. Hydrogen's zero-point motion is large, and its effect on the force constants is left out. In our test, r²SCAN gave LiH 1.5 times its measured conductivity, and NaH 3 times a pressed pellet's.", "A separate calculation of its harmonic spectrum, by frozen waves, found no imaginary mode at its own wavevectors."]}, "run_times": {"this_property": ["Drawing of randomly displaced supercells: 2 s on 4 vCPUs (AMD EPYC).", "r²SCAN+rVV10 single point, 58 runs (spin-polarised): from 15 s (78 atoms, 4 k-points) to 97 s (130 atoms, 12 k-points) on 16 vCPUs (AMD EPYC), summing to 37 min.", "PBEsol+U single point, 2 runs (26 atoms, 3×3×3 k-mesh, spin-polarised): 12 to 14 s each on 4 vCPUs (AMD EPYC).", "PBEsol+U search for the lowest filling of the orbitals (26 atoms, 2×2×2 k-mesh, spin-polarised, light settings): 12 s on 4 vCPUs (AMD EPYC).", "PBEsol+U relaxation, 2 runs (26 atoms, spin-polarised): 14 s (5×5×5 k-mesh, 2 steps) and 17 s (3×3×3 k-mesh, 8 steps) on 16 vCPUs (AMD EPYC).", "PBEsol+U single point with band energies, 2 runs (26 atoms, 5×5×5 k-mesh, spin-polarised): 15 s (bands at 8 k-points) and 19 s (bands at 31 k-points) on 16 vCPUs (AMD EPYC).", "PBEsol+U DFPT permittivity and Born charges with their ground state (26 atoms, 75 k-points, further k-points of its own for the field's response, spin-polarised): 44 s on 16 vCPUs (AMD EPYC).", "phono3py and FourPhonon, phonon Boltzmann transport with three-phonon scattering and randomly sampled four-phonon processes, after a fit of force constants to given forces (13 atoms, 729 three-phonon q-points): 4.2 min on 16 vCPUs (AMD EPYC).", "Together these used 12 vCPU-hours."]}}